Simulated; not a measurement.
{"formula": "Cs3MgZn2F9", "space_group": "P-3m1", "property": "band gap", "method": {"name": "HSE06, without phonons or spin–orbit coupling, but for the values that name the coupling", "program": "dft"}, "structure": {"cell": {"a": 5.951, "c": 7.29}, "sites": [["Cs", "1a", 0, 0, 0], ["Cs", "2d", "1/3", "2/3", 0.3313], ["Mg", "1b", 0, 0, 0.5], ["Zn", "2d", "1/3", "2/3", 0.8301], ["F", "3e", 0.5, 0, 0], ["F", "6i", 0.1654, 0.8346, 0.6645]], "relaxed_in": "r²SCAN", "starting_structure": "a calculated one from the Alexandria database"}, "values": {"band_gap_eV": 7.2, "gap_type": "indirect", "valence_top_at": "K", "conduction_bottom_at": "Γ", "least_direct_gap_eV": 7.26, "least_direct_gap_at": "Γ", "band_gap_with_spin_orbit_eV": 7.19}, "ground_state": {"method": "r²SCAN", "program": "dft", "energy_above_hull_meV_per_atom": 45, "band_gap_eV": 5.63, "magnetic_order": "none"}, "notes_on_the_results": {"notes": ["The gap with spin–orbit coupling is HSE06's, less the 0.01 eV that the coupling takes from the gap in r²SCAN on this structure."], "on_the_method": {"known_error": "In our tests on 19 halides to which it gave over 6 eV, HSE06 was 2 eV narrower than the measured gap on average."}}, "run_times": {"this_property": ["HSE06 single point with band energies (15 atoms, 36 k-points, bands at 3 k-points): 20 s on 16 vCPUs (Intel Xeon).", "r²SCAN+SOC single point with band energies (15 atoms, 4×4×4 k-mesh, with a search for the band edges over many further k-points): 9 s on 16 vCPUs (Intel Xeon).", "Together these used 7.7 vCPU-minutes.", "Of these, the runs added for a study of the band edges with spin–orbit coupling (methods run: r²SCAN+SOC) used 2.4 vCPU-minutes.", "A calculation may also rest on runs that weren't added for it."]}}